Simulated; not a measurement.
{"series": "dissociative adsorption, as the strain changes (reaction: Si₂H₆(g) → Si₂H₅* + H*; crystal: Si₀.₇₅Ge₀.₂₅; face: (001)-2×1; cover of the other sites: none; at the two atoms of one dimer (bare Si and bare Si))", "what_changes": "the strain", "about": "These values are gathered from the members' own records, and the series may have further members that aren't given here. A pair of members is compared in the methods that have both. The methods disagree on it if two put it in opposite orders, each by more than any stated margin, and it's otherwise too close to tell if one is within that margin. Signs are counted likewise. A percentage is null where the mean size is within the margin. Agreement between methods doesn't show that they're right.", "quantities": [{"quantity": "the barrier from the lowest earlier minimum on the surface to the saddle, in eV", "methods_and_checks": ["Plane-wave PAW DFT on slabs in the DFT code, with no zero-point terms. A learned potential proposed the structures, r²SCAN+rVV10 converged them, and any other method is a single point on those. This sort of step missed our check against measurements. Against 3 measured activation energies of hydrides' and HCl's sticking on Si(001) and Ge(001), with zero-point terms added and the lowest of our mechanisms for each, r²SCAN+rVV10 was off by 0.33 eV on average (98% of their mean size), and too low in each. On the same structures the error was 0.26 eV (77%) in HSE06-D3(BJ), 0.21 eV (62%) in rev-vdW-DF2, 0.19 eV (57%) in RPBE. An apparent activation energy of sticking is only a rough measure of the saddle's energy from the gas. RPBE has no dispersion term, so can put a state that dispersion binds, as it does a large adsorbed molecule, far too high. The methods' agreement is therefore also counted without it."], "members": [{"member": "that of growth on Si", "r²SCAN+rVV10": 0.18, "HSE06-D3(BJ)": 0.24, "rev-vdW-DF2": 0.25, "RPBE": 0.15}, {"member": "none", "note": "Its own record lists a doubt.", "r²SCAN+rVV10": 0.2, "HSE06-D3(BJ)": 0.26, "rev-vdW-DF2": 0.28, "RPBE": 0.18}], "agreement": {"margin": 0.03, "all methods but RPBE": {"on_each_member's_sign": {"agree": 2, "disagree": 0}, "on_each_pair's_order": {"agree": 0, "disagree": 0, "too_close_to_tell": 1}}, "all methods": {"on_each_member's_sign": {"agree": 2, "disagree": 0}, "on_each_pair's_order": {"agree": 0, "disagree": 0, "too_close_to_tell": 1}}, "HSE06-D3(BJ) against r²SCAN+rVV10": {"on_each_member's_sign": {"agree": 2, "disagree": 0}, "on_each_pair's_order": {"agree": 0, "disagree": 0, "too_close_to_tell": 1}, "mean_difference": 0.06, "mean_absolute_difference_as_percent_of_the_mean_size": 31.6, "mean_absolute_difference_in_changes_between_members_as_percent_of_their_mean_size": null}, "rev-vdW-DF2 against r²SCAN+rVV10": {"on_each_member's_sign": {"agree": 2, "disagree": 0}, "on_each_pair's_order": {"agree": 0, "disagree": 0, "too_close_to_tell": 1}, "mean_difference": 0.075, "mean_absolute_difference_as_percent_of_the_mean_size": 39.5, "mean_absolute_difference_in_changes_between_members_as_percent_of_their_mean_size": null}, "RPBE against r²SCAN+rVV10": {"on_each_member's_sign": {"agree": 2, "disagree": 0}, "on_each_pair's_order": {"agree": 0, "disagree": 0, "too_close_to_tell": 1}, "mean_difference": -0.025, "mean_absolute_difference_as_percent_of_the_mean_size": 13.2, "mean_absolute_difference_in_changes_between_members_as_percent_of_their_mean_size": null}}}, {"quantity": "the largest rise on the whole way from the reactants to the products, any desorption included, in eV", "methods_and_checks": ["Plane-wave PAW DFT on slabs in the DFT code, with no zero-point terms. A learned potential proposed the structures, r²SCAN+rVV10 converged them, and any other method is a single point on those. This sort of step missed our check against measurements. Against 3 measured activation energies of hydrides' and HCl's sticking on Si(001) and Ge(001), with zero-point terms added and the lowest of our mechanisms for each, r²SCAN+rVV10 was off by 0.33 eV on average (98% of their mean size), and too low in each. On the same structures the error was 0.26 eV (77%) in HSE06-D3(BJ), 0.21 eV (62%) in rev-vdW-DF2, 0.19 eV (57%) in RPBE. An apparent activation energy of sticking is only a rough measure of the saddle's energy from the gas. RPBE has no dispersion term, so can put a state that dispersion binds, as it does a large adsorbed molecule, far too high. The methods' agreement is therefore also counted without it."], "members": [{"member": "that of growth on Si", "r²SCAN+rVV10": 0.18, "HSE06-D3(BJ)": 0.24, "rev-vdW-DF2": 0.25, "RPBE": 0.36}, {"member": "none", "note": "Its own record lists a doubt.", "r²SCAN+rVV10": 0.2, "HSE06-D3(BJ)": 0.26, "rev-vdW-DF2": 0.28, "RPBE": 0.33}], "agreement": {"margin": 0.03, "all methods but RPBE": {"on_each_member's_sign": {"agree": 2, "disagree": 0}, "on_each_pair's_order": {"agree": 0, "disagree": 0, "too_close_to_tell": 1}}, "all methods": {"on_each_member's_sign": {"agree": 2, "disagree": 0}, "on_each_pair's_order": {"agree": 0, "disagree": 0, "too_close_to_tell": 1}}, "HSE06-D3(BJ) against r²SCAN+rVV10": {"on_each_member's_sign": {"agree": 2, "disagree": 0}, "on_each_pair's_order": {"agree": 0, "disagree": 0, "too_close_to_tell": 1}, "mean_difference": 0.06, "mean_absolute_difference_as_percent_of_the_mean_size": 31.6, "mean_absolute_difference_in_changes_between_members_as_percent_of_their_mean_size": null}, "rev-vdW-DF2 against r²SCAN+rVV10": {"on_each_member's_sign": {"agree": 2, "disagree": 0}, "on_each_pair's_order": {"agree": 0, "disagree": 0, "too_close_to_tell": 1}, "mean_difference": 0.075, "mean_absolute_difference_as_percent_of_the_mean_size": 39.5, "mean_absolute_difference_in_changes_between_members_as_percent_of_their_mean_size": null}, "RPBE against r²SCAN+rVV10": {"on_each_member's_sign": {"agree": 2, "disagree": 0}, "on_each_pair's_order": {"agree": 0, "disagree": 0, "too_close_to_tell": 1}, "mean_difference": 0.155, "mean_absolute_difference_as_percent_of_the_mean_size": 81.6, "mean_absolute_difference_in_changes_between_members_as_percent_of_their_mean_size": null}}}, {"quantity": "the saddle's energy from the gas, in eV", "methods_and_checks": ["Plane-wave PAW DFT on slabs in the DFT code, with no zero-point terms. A learned potential proposed the structures, r²SCAN+rVV10 converged them, and any other method is a single point on those. This sort of step missed our check against measurements. Against 3 measured activation energies of hydrides' and HCl's sticking on Si(001) and Ge(001), with zero-point terms added and the lowest of our mechanisms for each, r²SCAN+rVV10 was off by 0.33 eV on average (98% of their mean size), and too low in each. On the same structures the error was 0.26 eV (77%) in HSE06-D3(BJ), 0.21 eV (62%) in rev-vdW-DF2, 0.19 eV (57%) in RPBE. An apparent activation energy of sticking is only a rough measure of the saddle's energy from the gas. RPBE has no dispersion term, so can put a state that dispersion binds, as it does a large adsorbed molecule, far too high. The methods' agreement is therefore also counted without it."], "members": [{"member": "that of growth on Si", "r²SCAN+rVV10": -0.42, "HSE06-D3(BJ)": -0.57, "rev-vdW-DF2": -0.3, "RPBE": 0.36}, {"member": "none", "note": "Its own record lists a doubt.", "r²SCAN+rVV10": -0.42, "HSE06-D3(BJ)": -0.56, "rev-vdW-DF2": -0.31, "RPBE": 0.33}], "agreement": {"margin": 0.03, "all methods but RPBE": {"on_each_member's_sign": {"agree": 2, "disagree": 0}, "on_each_pair's_order": {"agree": 0, "disagree": 0, "too_close_to_tell": 1}}, "all methods": {"on_each_member's_sign": {"agree": 0, "disagree": 2}, "on_each_pair's_order": {"agree": 0, "disagree": 0, "too_close_to_tell": 1}}, "HSE06-D3(BJ) against r²SCAN+rVV10": {"on_each_member's_sign": {"agree": 2, "disagree": 0}, "on_each_pair's_order": {"agree": 0, "disagree": 0, "too_close_to_tell": 1}, "mean_difference": -0.145, "mean_absolute_difference_as_percent_of_the_mean_size": 34.5, "mean_absolute_difference_in_changes_between_members_as_percent_of_their_mean_size": null}, "rev-vdW-DF2 against r²SCAN+rVV10": {"on_each_member's_sign": {"agree": 2, "disagree": 0}, "on_each_pair's_order": {"agree": 0, "disagree": 0, "too_close_to_tell": 1}, "mean_difference": 0.115, "mean_absolute_difference_as_percent_of_the_mean_size": 27.4, "mean_absolute_difference_in_changes_between_members_as_percent_of_their_mean_size": null}, "RPBE against r²SCAN+rVV10": {"on_each_member's_sign": {"agree": 0, "disagree": 2}, "on_each_pair's_order": {"agree": 0, "disagree": 0, "too_close_to_tell": 1}, "mean_difference": 0.765, "mean_absolute_difference_as_percent_of_the_mean_size": 182.1, "mean_absolute_difference_in_changes_between_members_as_percent_of_their_mean_size": null}}}, {"quantity": "the adsorption energy, in eV", "methods_and_checks": ["Plane-wave PAW DFT on slabs in the DFT code, with no zero-point terms. A learned potential proposed the structures, r²SCAN+rVV10 converged them, and any other method is a single point on those. This sort of step missed our check against measurements. Against 3 measured activation energies of hydrides' and HCl's sticking on Si(001) and Ge(001), with zero-point terms added and the lowest of our mechanisms for each, r²SCAN+rVV10 was off by 0.33 eV on average (98% of their mean size), and too low in each. On the same structures the error was 0.26 eV (77%) in HSE06-D3(BJ), 0.21 eV (62%) in rev-vdW-DF2, 0.19 eV (57%) in RPBE. An apparent activation energy of sticking is only a rough measure of the saddle's energy from the gas. RPBE has no dispersion term, so can put a state that dispersion binds, as it does a large adsorbed molecule, far too high. The methods' agreement is therefore also counted without it."], "members": [{"member": "that of growth on Si", "r²SCAN+rVV10": -0.6, "HSE06-D3(BJ)": -0.81, "rev-vdW-DF2": -0.55, "RPBE": 0.21}, {"member": "none", "note": "Its own record lists a doubt.", "r²SCAN+rVV10": -0.62, "HSE06-D3(BJ)": -0.82, "rev-vdW-DF2": -0.58, "RPBE": 0.15}], "agreement": {"margin": 0.03, "all methods but RPBE": {"on_each_member's_sign": {"agree": 2, "disagree": 0}, "on_each_pair's_order": {"agree": 0, "disagree": 0, "too_close_to_tell": 1}}, "all methods": {"on_each_member's_sign": {"agree": 0, "disagree": 2}, "on_each_pair's_order": {"agree": 0, "disagree": 0, "too_close_to_tell": 1}}, "HSE06-D3(BJ) against r²SCAN+rVV10": {"on_each_member's_sign": {"agree": 2, "disagree": 0}, "on_each_pair's_order": {"agree": 0, "disagree": 0, "too_close_to_tell": 1}, "mean_difference": -0.205, "mean_absolute_difference_as_percent_of_the_mean_size": 33.6, "mean_absolute_difference_in_changes_between_members_as_percent_of_their_mean_size": null}, "rev-vdW-DF2 against r²SCAN+rVV10": {"on_each_member's_sign": {"agree": 2, "disagree": 0}, "on_each_pair's_order": {"agree": 0, "disagree": 0, "too_close_to_tell": 1}, "mean_difference": 0.045, "mean_absolute_difference_as_percent_of_the_mean_size": 7.4, "mean_absolute_difference_in_changes_between_members_as_percent_of_their_mean_size": null}, "RPBE against r²SCAN+rVV10": {"on_each_member's_sign": {"agree": 0, "disagree": 2}, "on_each_pair's_order": {"agree": 0, "disagree": 0, "too_close_to_tell": 1}, "mean_difference": 0.79, "mean_absolute_difference_as_percent_of_the_mean_size": 129.5, "mean_absolute_difference_in_changes_between_members_as_percent_of_their_mean_size": null}}}, {"quantity": "the reaction energy, in eV", "methods_and_checks": ["Plane-wave PAW DFT on slabs in the DFT code, with no zero-point terms. A learned potential proposed the structures, r²SCAN+rVV10 converged them, and any other method is a single point on those. This sort of step missed our check against measurements. Against 3 measured activation energies of hydrides' and HCl's sticking on Si(001) and Ge(001), with zero-point terms added and the lowest of our mechanisms for each, r²SCAN+rVV10 was off by 0.33 eV on average (98% of their mean size), and too low in each. On the same structures the error was 0.26 eV (77%) in HSE06-D3(BJ), 0.21 eV (62%) in rev-vdW-DF2, 0.19 eV (57%) in RPBE. An apparent activation energy of sticking is only a rough measure of the saddle's energy from the gas. RPBE has no dispersion term, so can put a state that dispersion binds, as it does a large adsorbed molecule, far too high. The methods' agreement is therefore also counted without it."], "members": [{"member": "that of growth on Si", "r²SCAN+rVV10": -2.47, "HSE06-D3(BJ)": -2.63, "rev-vdW-DF2": -2.22, "RPBE": -1.5}, {"member": "none", "note": "Its own record lists a doubt.", "r²SCAN+rVV10": -2.55, "HSE06-D3(BJ)": -2.68, "rev-vdW-DF2": -2.27, "RPBE": -1.55}], "agreement": {"margin": 0.03, "all methods but RPBE": {"on_each_member's_sign": {"agree": 2, "disagree": 0}, "on_each_pair's_order": {"agree": 1, "disagree": 0}}, "all methods": {"on_each_member's_sign": {"agree": 2, "disagree": 0}, "on_each_pair's_order": {"agree": 1, "disagree": 0}}, "HSE06-D3(BJ) against r²SCAN+rVV10": {"on_each_member's_sign": {"agree": 2, "disagree": 0}, "on_each_pair's_order": {"agree": 1, "disagree": 0}, "mean_difference": -0.145, "mean_absolute_difference_as_percent_of_the_mean_size": 5.8, "mean_absolute_difference_in_changes_between_members_as_percent_of_their_mean_size": 37.5}, "rev-vdW-DF2 against r²SCAN+rVV10": {"on_each_member's_sign": {"agree": 2, "disagree": 0}, "on_each_pair's_order": {"agree": 1, "disagree": 0}, "mean_difference": 0.265, "mean_absolute_difference_as_percent_of_the_mean_size": 10.6, "mean_absolute_difference_in_changes_between_members_as_percent_of_their_mean_size": 37.5}, "RPBE against r²SCAN+rVV10": {"on_each_member's_sign": {"agree": 2, "disagree": 0}, "on_each_pair's_order": {"agree": 1, "disagree": 0}, "mean_difference": 0.985, "mean_absolute_difference_as_percent_of_the_mean_size": 39.2, "mean_absolute_difference_in_changes_between_members_as_percent_of_their_mean_size": 37.5}}}]}